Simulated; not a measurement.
{"formula": "Gd2Re2Si2B", "space_group": "C2/m", "property": "electric field gradients and quadrupole couplings", "method": {"name": "r²SCAN", "program": "dft", "known_error": "In our tests on 74 crystals, none a known magnet or with a U, 83 quadrupole couplings lay typically 10% from the measured ones, but small ones can be far off, and in four salts with nearly degenerate d orbitals Fe's Mössbauer splittings were mostly 1.6 to 3 times too large."}, "notes": ["The gradients are for atoms at rest. Vzz is the tensor's principal value of largest size. A coupling is the size of eQVzz/h, for the isotope's tabulated quadrupole moment Q (Stone, IAEA, INDC(NDS)-0833, 2021). The gradients are calculated with harder PAW data than usual, which can change the gradients at elements other than Re by about a tenth.", "Spin–orbit coupling is left out, which can move the gradients at and beside Gd and Re. In our tests it moved some heavy elements' by next to nothing, and Bi's in Bi₂Se₃ by over half.", "The gradient at Gd is less sure than the known error says: in our tests on three metals, Gd's was 0.4 to 1.6 times the measured one.", "The gradients are those of the magnetic state, whose order, uneven filling of the orbitals or slight distortion can give a site a gradient or an asymmetry that the structure's symmetry forbids. Where it makes a site's atoms differ, the largest is given. An NQR line leaves out the hyperfine field of that order, which would split it.", "The remaining notes are on the crystal's structure and ground state.", "r²SCAN can choose the wrong magnetic order in a metal."], "caution": "Some of these results are doubtful; see the notes after them.", "values": {"sites": {"Gd": {"Vzz_1e21_V_per_m2": -2.32, "asymmetry": 0.74, "isotope": "155Gd", "quadrupole_coupling_size_MHz": 71.2, "highest_NQR_line_MHz": 38.7}, "Re": {"Vzz_1e21_V_per_m2": -7.97, "asymmetry": 0.06, "Vzz_axis": "at 29° to its shortest bond (to B)", "isotope": "187Re", "quadrupole_coupling_size_MHz": 374, "highest_NQR_line_MHz": 112}, "Si": {"Vzz_1e21_V_per_m2": 2.59, "asymmetry": 0.38}, "B": {"Vzz_1e21_V_per_m2": -2.09, "asymmetry": 0.57, "isotope": "11B", "quadrupole_coupling_size_MHz": 2.06, "highest_NQR_line_MHz": 1.08}}}, "structure": {"cell": {"a": 10.847, "b": 4.056, "c": 6.993, "beta": 126.25}, "sites": [["Gd", "4i", 0.4227, 0, 0.6934], ["Re", "4i", 0.216, 0, 0.088], ["Si", "4i", 0.1386, 0, 0.6777], ["B", "2a", 0, 0, 0]], "relaxed_in": "r²SCAN", "starting_structure": "a calculated one, made by putting other elements into a structure from the Materials Project or the Crystallography Open Database and relaxing it with the learned potential PET-OMat"}, "ground_state": {"method": "r²SCAN", "program": "dft", "energy_above_hull_meV_per_atom": 9, "magnetic_order": "ferromagnetic", "kind_of_order_is_decided_in_this_method": false}, "notes_on_the_results": {"notes": ["By Löwdin's projections, Re's d orbitals hold 6.03 electrons, and dxy + dx²−y² − (dxz + dyz)/2 − dz² is +0.06, with z along the axis of Vzz. These counts move charge from anions to cations, so they compare only between sites with like neighbours, and to about 0.03 electron. A positive imbalance makes Vzz more positive, but uneven p orbitals, which aren't counted, often outweigh it.", "At Gd, Si and B, a coarser mesh of k-points may change the gradient by up to a quarter, or by 0.04 × 10²¹ V/m² where it is small.", "The remaining notes are on the crystal's structure and ground state.", "The magnetic order is undecided, since the lowest states are too close to rank with confidence."]}, "run_times": {"this_property": ["r²SCAN single point with electric field gradients, 2 runs (7 atoms, spin-polarised, 800 eV cutoff): 85 s (1,728 k-points) and 2.7 min (3,200 k-points) on 16 vCPUs (AMD EPYC).", "r²SCAN single point (7 atoms, 672 k-points, spin-polarised): 41 s on 16 vCPUs (Intel Xeon).", "Together these used 76 vCPU-minutes."]}}